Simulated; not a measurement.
{"formula": "Zr3Cu4Sn2", "space_group": "P-62m", "property": "relaxed structure and formation energy", "method": {"name": "r²SCAN", "program": "dft", "known_error": "On alloys and other crystals with few anions or none in our tests, it missed measured formation enthalpies by 0.05 eV per atom and volumes by 1.5% on average. Its competing phases and elements may have used any of our builds. Put on one zero, their energies agreed within 0.13 meV per atom in nine of ten, but about one magnetic run in fifty ended in another state."}, "notes": ["A learned potential took the relaxation's first steps, and DFT finished it. No distortion of lower symmetry was looked for, except any that an order of spins or orbitals brings, so the crystal may be unstable against one.", "The values with spin–orbit coupling rest on a further run, with no atom moved. All the others leave it out.", "The hull is built from a list of measured and predicted phases of these elements, in the same method. Most of those were relaxed by a learned potential and then loosely by DFT, which in a few left the potential's cell as it was.", "In our tests the cohesive energies of 22 transition metals missed by 0.4 eV per atom on average, and a compound carries its elements' errors in proportion.", "The states at the Fermi level are averaged over about 0.1 eV.", "A label such as Cu1 counts that element's sites, in the structure's order.", "The formation energy is relative to ω-Zr (lower in r²SCAN than its usual form), fcc Cu and grey Sn.", "Our list of phases has no other structure of this formula, so none was compared.", "r²SCAN puts grey tin, the reference for Sn, about 0.1 eV per atom too far below white tin, the metal (against the real difference in Mehl et al., arXiv:2010.07168). So a metal's formation energy can be about 0.1 eV too high for each Sn atom, as our fit to measured intermetallics also finds, with a wide scatter. That changes its energy above the hull only where elemental Sn is a competing phase."], "structure": {"cell": {"a": 6.593, "c": 4.223}, "sites": [["Zr", "3f", 0.394, 0, 0], ["Cu", "1a", 0, 0, 0], ["Cu", "3g", 0.7763, 0, 0.5], ["Sn", "2d", "1/3", "2/3", 0.5]], "relaxed_in": "r²SCAN", "before_relaxation": {"source": "a calculated one from the Alexandria database", "space_group": "P-62m", "cell": {"a": 6.654, "c": 4.239}, "sites": [["Zr", "3f", 0.3964, 0, 0], ["Cu", "1a", 0, 0, 0], ["Cu", "3g", 0.7751, 0, 0.5], ["Sn", "2d", "1/3", "2/3", 0.5]]}}, "values": {"formation_energy_eV_per_atom": -0.312, "energy_above_hull_meV_per_atom": 66, "cohesive_energy_eV_per_atom": 4.66, "band_gap_eV": 0.0, "states_at_fermi_level_per_eV_per_atom": 0.44, "unenhanced_sommerfeld_coefficient_mJ_per_K2_per_mol_of_atoms": 1.04, "density_g_per_cm3": 7.99, "volume_Å3_per_atom": 17.67, "magnetic_order": "none", "formation_energy_with_spin_orbit_eV_per_atom": -0.314, "band_gap_with_spin_orbit_eV": 0.0, "states_at_fermi_level_with_spin_orbit_per_eV_per_atom": 0.44, "dimensions_of_bonding": 3, "is_polar": false, "nearest_neighbours_Å": {"Cu–Cu": 2.56, "Zr–Cu": 2.6, "Cu–Sn": 2.63}, "neighbours": {"Zr": "7 Cu (1 at 2.60, 4 at 3.09 and 2 at 3.29 Å), 4 Sn at 2.93 Å and 4 Zr at 3.51 Å", "Cu1": "6 Cu at 2.58 Å and 3 Zr at 2.60 Å", "Cu2": "4 Cu (2 at 2.56 and 2 at 2.58 Å), 2 Sn at 2.63 Å and 6 Zr (4 at 3.09 and 2 at 3.29 Å)", "Sn": "3 Cu at 2.63 Å and 6 Zr at 2.93 Å"}, "shortest_distances_of_other_pairs_Å": {"Sn–Sn": 3.81}, "lowest_mixture_of_other_formulas": [{"formula": "ZrCuSn", "space_group": "Pnma", "share_of_atoms": 0.44, "formation_energy_eV_per_atom": -0.432, "structure_is_from": "the Materials Project"}, {"formula": "Zr14Cu51", "space_group": "P-6", "share_of_atoms": 0.366, "formation_energy_eV_per_atom": -0.176, "structure_is_from": "the Materials Project"}, {"formula": "Zr10CuSn7", "space_group": "P-31m", "share_of_atoms": 0.194, "formation_energy_eV_per_atom": -0.638, "structure_is_by_analogy": true}], "energy_above_that_mixture_meV_per_atom": 66}, "notes_on_the_results": {"notes": ["The relaxed crystal is itself among the listed phases, one built by analogy with a form of Zr₃Cu₄Ge₂.", "No lower state came from starting with parallel or opposed spins."]}, "run_times": {"relaxation_and_ground_state": ["The learned potential PET-MAD, first guess at the structure, which DFT may not use (9 atoms): 13 s on 4 vCPUs (AMD EPYC).", "r²SCAN single point, 11 runs: from 10 s (9 atoms, 270 k-points, light settings) to 42 s (18 atoms, 135 k-points, spin-polarised, light settings) on 4 vCPUs (AMD EPYC), summing to 3.4 min.", "r²SCAN single point, 3 runs (18 atoms, spin-polarised, light settings): from 26 s to 29 s (both of those: 180 k-points) on 16 vCPUs (AMD EPYC), summing to 83 s.", "r²SCAN relaxation (9 atoms, 324 k-points, 6 steps): 31 s on 4 vCPUs (AMD EPYC).", "r²SCAN relaxation (9 atoms, 768 k-points, 4 steps): 13 s on 16 vCPUs (AMD EPYC).", "r²SCAN single point with band energies (9 atoms, 324 k-points, bands at 134 k-points): 39 s on 4 vCPUs (AMD EPYC).", "r²SCAN single point with density of states (9 atoms, 175 k-points, 1,400-point k-mesh for the density of states): 26 s on 4 vCPUs (AMD EPYC).", "r²SCAN+SOC single point with density of states (9 atoms, 175 k-points, 1,400-point k-mesh for the density of states): 27 s on 16 vCPUs (AMD EPYC).", "Together these used 54 vCPU-minutes."]}}